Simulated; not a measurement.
{"formula": "Al6Ge5", "space_group": "R-3c", "property": "infrared spectrum", "method": {"name": "r²SCAN, from the harmonic vibrations at Γ and the Born charges", "program": "dft", "known_error": "In our tests of r²SCAN on 200 measured infrared and Raman lines of 41 crystals, half of the frequencies were within 1.6% and nine in ten within 7%, soft ones worst, but no intensity was compared with a measurement."}, "notes": ["By symmetry, the optical modes are 5A1g + 11Eg, seen in Raman spectra alone; 5A2u + 10Eu, seen in infrared spectra alone; and 5A1u + 6A2g, seen in neither.", "The lines are at their harmonic, transverse frequencies. Stability away from Γ wasn't calculated. Only some are described one by one, mostly the strongest. Intensities are areas, averaged over directions and for a mole of the formula as it's written. A relative one has the largest as 100, and is null where symmetry forbids the line. Brackets give the direction of the field that is absorbed. Only the main shares of the kinetic energy are given. A line with no motion named may still stretch bonds."], "caution": "Some of these results are doubtful; see the notes after them.", "structure": {"cell": {"a": 11.455, "c": 11.666}, "sites": [["Al", "36f", 0.0763, 0.2389, 0.4091], ["Ge", "12c", 0, 0, 0.1436], ["Ge", "18e", 0.35, 0, 0.25]], "relaxed_in": "r²SCAN", "starting_structure": "a calculated one from the Materials Project"}, "values": {"infrared_active_lines": 15, "strongest_line_cm-1": 255, "its_intensity_km_per_mol": 1146, "total_intensity_km_per_mol": 4822, "highest_polar_longitudinal_frequency_cm-1": 348, "lines": [{"frequency_cm-1": 57, "symmetry": "A2u (∥ c)", "relative_intensity": 13, "raman_active": false, "kinetic_energy": "Ge 64%, Al 36%"}, {"frequency_cm-1": 220, "symmetry": "Eu (⊥ c)", "relative_intensity": 15, "raman_active": false, "kinetic_energy": "Al 64%, Ge 36%"}, {"frequency_cm-1": 225, "symmetry": "A2u (∥ c)", "relative_intensity": 87, "raman_active": false, "kinetic_energy": "Al 64%, Ge 36%", "motion": "stretches Al–Ge"}, {"frequency_cm-1": 254, "symmetry": "A2u (∥ c)", "relative_intensity": 39, "raman_active": false, "kinetic_energy": "Al 63%, Ge 37%", "motion": "stretches Al–Ge"}, {"frequency_cm-1": 255, "symmetry": "Eu (⊥ c)", "relative_intensity": 100, "raman_active": false, "kinetic_energy": "Al 80%, Ge 20%", "motion": "stretches Al–Ge"}, {"frequency_cm-1": 278, "symmetry": "Eu (⊥ c)", "relative_intensity": 28, "raman_active": false, "kinetic_energy": "Al 74%, Ge 26%", "motion": "stretches Al–Ge"}, {"frequency_cm-1": 312, "symmetry": "A2u (∥ c)", "relative_intensity": 37, "raman_active": false, "kinetic_energy": "Al 79%, Ge 21%", "motion": "stretches Al–Ge"}, {"frequency_cm-1": 335, "symmetry": "Eu (⊥ c)", "relative_intensity": 38, "raman_active": false, "kinetic_energy": "Al 76%, Ge 24%", "motion": "stretches Al–Ge"}, {"frequency_cm-1": 343, "symmetry": "Eu (⊥ c)", "relative_intensity": 39, "raman_active": false, "kinetic_energy": "Al 74%, Ge 26%", "motion": "stretches Al–Ge"}, {"frequency_cm-1": 345, "symmetry": "Eg", "relative_intensity": null, "raman_active": true, "kinetic_energy": "Al 75%, Ge 25%", "motion": "stretches Al–Ge"}], "all_absorbing_lines_cm-1": [57, 81, 84, 92, 113, 150, 220, 225, 235, 254, 255, 278, 312, 335, 343], "their_relative_intensities": [13, 1, 3, 3, 1, 11, 15, 87, 5, 39, 100, 28, 37, 38, 39]}, "ground_state": {"method": "r²SCAN", "program": "dft", "energy_above_hull_meV_per_atom": 47, "magnetic_order": "none"}, "notes_on_the_results": {"notes": ["The second strongest line, at 225 cm⁻¹, is 87% as strong as the strongest, so a small error could make them change places.", "The Born charges, as means over directions and each element's atoms, are 2.18 for Al and −2.61 for Ge.", "The remaining notes are on the crystal's structure and ground state.", "At its size, the gap in r²SCAN is typically 20 to 40% too narrow, by our tests, and can be under half the real one."]}, "run_times": {"this_property": ["r²SCAN DFPT Γ-point phonons, permittivity and Born charges with their ground state (22 atoms, 54 k-points, 288-point k-mesh for the field's response in a reduced basis): 12 min on 16 vCPUs (Intel Xeon).", "r²SCAN DFPT permittivity and Born charges with their ground state (22 atoms, 250 k-points, 1,600-point k-mesh for the field's response in a reduced basis): 21 min on 32 vCPUs (AMD EPYC).", "Together these used 15 vCPU-hours."]}}